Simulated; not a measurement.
{"formula": "Sr5Sn2P6", "space_group": "Pbam", "property": "shifts of the vibrations at Γ with pressure", "method": {"name": "harmonic modes at Γ, from force constants by displacements in r²SCAN+rVV10, in cells with 2% less and more volume, with the shape and atoms relaxed", "program": "The DFT code, with our own scripts for the modes and their slopes", "known_error": "In our tests on 14 insulators without moments, half of 62 measured slopes, all under 10 cm⁻¹ per GPa, were met within 0.4, and nine in ten within 1.1."}, "notes": ["A Grüneisen parameter is −d ln ν/d ln V, and a slope is that times the frequency over the bulk modulus, both at zero pressure and 0 K.", "Under 50 cm⁻¹ neither a Grüneisen parameter nor a slope counts as a value, since a small error in the forces can change them much.", "In our tests, two codes' Grüneisen parameters differed by up to 0.15 for lines above 170 cm⁻¹, and mostly by up to 0.4 for those from 90 to 150, and none under 90 was compared. For a line near 90 cm⁻¹ that pressure softens fast, they were −5.9 and −4.4.", "Polar modes are taken at their transverse frequencies.", "The values leave out spin–orbit coupling."], "caution": "The crystal's structure or ground state is in some doubt; see the notes after the results.", "structure": {"cell": {"a": 12.171, "b": 13.851, "c": 4.128}, "sites": [["Sr", "2a", 0, 0, 0], ["Sr", "4g", 0.119, 0.2399, 0], ["Sr", "4g", 0.1266, 0.5698, 0], ["Sn", "4h", 0.2158, 0.8963, 0.5], ["P", "4g", 0.1349, 0.8069, 0], ["P", "4h", 0.0789, 0.3953, 0.5], ["P", "4h", 0.1711, 0.0748, 0.5]], "relaxed_in": "r²SCAN+rVV10", "starting_structure": "a calculated one from the Materials Project"}, "values": {"highest_mode_slope_cm-1_per_GPa": 5.3, "highest_mode_gruneisen_parameter": 0.8, "least_gruneisen_parameter_of_modes_from_50_cm-1": 0.4, "modes": [{"frequency_cm-1": 46, "symmetry": "Au", "allowed_in": "neither Raman nor infrared", "gruneisen_parameter": null, "slope_cm-1_per_GPa": null, "kinetic_energy_and_motion": "Sr 55%, Sn 30%"}, {"frequency_cm-1": 47, "symmetry": "B3g", "allowed_in": "Raman", "gruneisen_parameter": null, "slope_cm-1_per_GPa": null, "kinetic_energy_and_motion": "Sr 52%, Sn 32%, P 16%"}, {"frequency_cm-1": 55, "symmetry": "B2g", "allowed_in": "Raman", "gruneisen_parameter": 2.8, "slope_cm-1_per_GPa": 3.1, "kinetic_energy_and_motion": "Sr 52%, Sn 33%, P 15%"}, {"frequency_cm-1": 61, "symmetry": "B2u", "allowed_in": "infrared", "gruneisen_parameter": 0.8, "slope_cm-1_per_GPa": 1.0, "kinetic_energy_and_motion": "Sr 48%, Sn 32%, P 20%"}, {"frequency_cm-1": 70, "symmetry": "Ag", "allowed_in": "Raman", "gruneisen_parameter": 0.4, "slope_cm-1_per_GPa": 0.5, "kinetic_energy_and_motion": "Sr 43%, Sn 36%, P 21%"}, {"frequency_cm-1": 72, "symmetry": "B2g", "allowed_in": "Raman", "gruneisen_parameter": 2.2, "slope_cm-1_per_GPa": 3.1, "kinetic_energy_and_motion": "Sr 93%"}, {"frequency_cm-1": 73, "symmetry": "Au", "allowed_in": "neither Raman nor infrared", "gruneisen_parameter": 1.2, "slope_cm-1_per_GPa": 1.8, "kinetic_energy_and_motion": "Sr 75%, P 15%"}, {"frequency_cm-1": 76, "symmetry": "B3g", "allowed_in": "Raman", "gruneisen_parameter": 2.0, "slope_cm-1_per_GPa": 3.1, "kinetic_energy_and_motion": "Sr 89%"}, {"frequency_cm-1": 76, "symmetry": "B3u", "allowed_in": "infrared", "gruneisen_parameter": 0.8, "slope_cm-1_per_GPa": 1.2, "kinetic_energy_and_motion": "Sr 78%, P 19%"}, {"frequency_cm-1": 77, "symmetry": "Ag", "allowed_in": "Raman", "gruneisen_parameter": 0.7, "slope_cm-1_per_GPa": 1.1, "kinetic_energy_and_motion": "Sn 45%, Sr 36%, P 19%"}, {"frequency_cm-1": 78, "symmetry": "B2u", "allowed_in": "infrared", "gruneisen_parameter": 2.7, "slope_cm-1_per_GPa": 4.2, "kinetic_energy_and_motion": "Sr 81%"}, {"frequency_cm-1": 79, "symmetry": "B1g", "allowed_in": "Raman", "gruneisen_parameter": 1.9, "slope_cm-1_per_GPa": 3.1, "kinetic_energy_and_motion": "Sr 47%, Sn 42%"}, {"frequency_cm-1": 80, "symmetry": "Au", "allowed_in": "neither Raman nor infrared", "gruneisen_parameter": 1.8, "slope_cm-1_per_GPa": 2.9, "kinetic_energy_and_motion": "Sr 79%"}, {"frequency_cm-1": 80, "symmetry": "B1u", "allowed_in": "infrared", "gruneisen_parameter": 1.8, "slope_cm-1_per_GPa": 2.8, "kinetic_energy_and_motion": "Sr 79%, Sn 16%"}, {"frequency_cm-1": 81, "symmetry": "Ag", "allowed_in": "Raman", "gruneisen_parameter": 2.0, "slope_cm-1_per_GPa": 3.3, "kinetic_energy_and_motion": "Sr 83%"}, {"frequency_cm-1": 85, "symmetry": "B3u", "allowed_in": "infrared", "gruneisen_parameter": 2.2, "slope_cm-1_per_GPa": 3.7, "kinetic_energy_and_motion": "Sn 58%, Sr 25%, P 18%"}, {"frequency_cm-1": 86, "symmetry": "B1u", "allowed_in": "infrared", "gruneisen_parameter": 2.0, "slope_cm-1_per_GPa": 3.5, "kinetic_energy_and_motion": "Sr 95%"}, {"frequency_cm-1": 89, "symmetry": "B2g", "allowed_in": "Raman", "gruneisen_parameter": 0.7, "slope_cm-1_per_GPa": 1.3, "kinetic_energy_and_motion": "Sn 45%, Sr 40%"}, {"frequency_cm-1": 92, "symmetry": "B3u", "allowed_in": "infrared", "gruneisen_parameter": 2.1, "slope_cm-1_per_GPa": 3.9, "kinetic_energy_and_motion": "Sr 87%"}, {"frequency_cm-1": 92, "symmetry": "B1g", "allowed_in": "Raman", "gruneisen_parameter": 1.4, "slope_cm-1_per_GPa": 2.6, "kinetic_energy_and_motion": "Sn 52%, Sr 26%, P 22%"}, {"frequency_cm-1": 94, "symmetry": "B3g", "allowed_in": "Raman", "gruneisen_parameter": 1.0, "slope_cm-1_per_GPa": 1.8, "kinetic_energy_and_motion": "Sr 47%, Sn 41%"}, {"frequency_cm-1": 99, "symmetry": "B1u", "allowed_in": "infrared", "gruneisen_parameter": 0.7, "slope_cm-1_per_GPa": 1.5, "kinetic_energy_and_motion": "Sr 51%, Sn 37%"}, {"frequency_cm-1": 101, "symmetry": "Au", "allowed_in": "neither Raman nor infrared", "gruneisen_parameter": 1.2, "slope_cm-1_per_GPa": 2.3, "kinetic_energy_and_motion": "Sr 65%, Sn 28%"}, {"frequency_cm-1": 102, "symmetry": "B1g", "allowed_in": "Raman", "gruneisen_parameter": 1.2, "slope_cm-1_per_GPa": 2.5, "kinetic_energy_and_motion": "Sr 67%, Sn 23%"}, {"frequency_cm-1": 108, "symmetry": "B2u", "allowed_in": "infrared", "gruneisen_parameter": 1.0, "slope_cm-1_per_GPa": 2.2, "kinetic_energy_and_motion": "Sr 57%, Sn 34%"}, {"frequency_cm-1": 108, "symmetry": "B3u", "allowed_in": "infrared", "gruneisen_parameter": 1.3, "slope_cm-1_per_GPa": 2.7, "kinetic_energy_and_motion": "Sr 93%"}, {"frequency_cm-1": 114, "symmetry": "Ag", "allowed_in": "Raman", "gruneisen_parameter": 1.7, "slope_cm-1_per_GPa": 3.8, "kinetic_energy_and_motion": "Sr 57%, Sn 31%"}, {"frequency_cm-1": 115, "symmetry": "B1g", "allowed_in": "Raman", "gruneisen_parameter": 1.2, "slope_cm-1_per_GPa": 2.8, "kinetic_energy_and_motion": "Sr 59%, P 21%, Sn 19%"}, {"frequency_cm-1": 116, "symmetry": "B3u", "allowed_in": "infrared", "gruneisen_parameter": 1.0, "slope_cm-1_per_GPa": 2.3, "kinetic_energy_and_motion": "Sr 64%, Sn 23%"}, {"frequency_cm-1": 119, "symmetry": "B1g", "allowed_in": "Raman", "gruneisen_parameter": 1.6, "slope_cm-1_per_GPa": 3.9, "kinetic_energy_and_motion": "Sr 81%, Sn 16%"}, {"frequency_cm-1": 120, "symmetry": "B2u", "allowed_in": "infrared", "gruneisen_parameter": 1.6, "slope_cm-1_per_GPa": 3.9, "kinetic_energy_and_motion": "Sr 74%, Sn 16%"}, {"frequency_cm-1": 125, "symmetry": "Ag", "allowed_in": "Raman", "gruneisen_parameter": 1.1, "slope_cm-1_per_GPa": 2.8, "kinetic_energy_and_motion": "Sr 72%, Sn 24%"}, {"frequency_cm-1": 130, "symmetry": "B2u", "allowed_in": "infrared", "gruneisen_parameter": 1.5, "slope_cm-1_per_GPa": 3.8, "kinetic_energy_and_motion": "Sr 81%"}, {"frequency_cm-1": 141, "symmetry": "B3u", "allowed_in": "infrared", "gruneisen_parameter": 0.9, "slope_cm-1_per_GPa": 2.6, "kinetic_energy_and_motion": "Sr 61%, Sn 28%"}, {"frequency_cm-1": 142, "symmetry": "B2u", "allowed_in": "infrared", "gruneisen_parameter": 1.3, "slope_cm-1_per_GPa": 3.7, "kinetic_energy_and_motion": "Sr 90%"}, {"frequency_cm-1": 147, "symmetry": "B2u", "allowed_in": "infrared", "gruneisen_parameter": 1.3, "slope_cm-1_per_GPa": 3.8, "kinetic_energy_and_motion": "Sr 59%, P 25%, Sn 16%"}, {"frequency_cm-1": 147, "symmetry": "B1g", "allowed_in": "Raman", "gruneisen_parameter": 1.2, "slope_cm-1_per_GPa": 3.7, "kinetic_energy_and_motion": "Sr 88%"}, {"frequency_cm-1": 151, "symmetry": "Ag", "allowed_in": "Raman", "gruneisen_parameter": 1.5, "slope_cm-1_per_GPa": 4.5, "kinetic_energy_and_motion": "Sr 78%"}, {"frequency_cm-1": 156, "symmetry": "B3u", "allowed_in": "infrared", "gruneisen_parameter": 1.1, "slope_cm-1_per_GPa": 3.3, "kinetic_energy_and_motion": "Sr 83%"}, {"frequency_cm-1": 185, "symmetry": "B3u", "allowed_in": "infrared", "gruneisen_parameter": 1.6, "slope_cm-1_per_GPa": 5.9, "kinetic_energy_and_motion": "P 78%, Sr 19%"}, {"frequency_cm-1": 187, "symmetry": "B3g", "allowed_in": "Raman", "gruneisen_parameter": 1.65, "slope_cm-1_per_GPa": 6.2, "kinetic_energy_and_motion": "P 99%"}, {"frequency_cm-1": 189, "symmetry": "B1u", "allowed_in": "infrared", "gruneisen_parameter": 1.67, "slope_cm-1_per_GPa": 6.3, "kinetic_energy_and_motion": "P 90%"}, {"frequency_cm-1": 190, "symmetry": "B2g", "allowed_in": "Raman", "gruneisen_parameter": 1.67, "slope_cm-1_per_GPa": 6.3, "kinetic_energy_and_motion": "P 95%"}, {"frequency_cm-1": 191, "symmetry": "Au", "allowed_in": "neither Raman nor infrared", "gruneisen_parameter": 1.69, "slope_cm-1_per_GPa": 6.4, "kinetic_energy_and_motion": "P 86%"}, {"frequency_cm-1": 192, "symmetry": "B2u", "allowed_in": "infrared", "gruneisen_parameter": 1.55, "slope_cm-1_per_GPa": 5.9, "kinetic_energy_and_motion": "P 64%, Sr 35%"}, {"frequency_cm-1": 192, "symmetry": "Ag", "allowed_in": "Raman", "gruneisen_parameter": 1.56, "slope_cm-1_per_GPa": 6.0, "kinetic_energy_and_motion": "P 83%"}, {"frequency_cm-1": 198, "symmetry": "B1g", "allowed_in": "Raman", "gruneisen_parameter": 1.55, "slope_cm-1_per_GPa": 6.1, "kinetic_energy_and_motion": "P 87%"}, {"frequency_cm-1": 203, "symmetry": "B2g", "allowed_in": "Raman", "gruneisen_parameter": 1.38, "slope_cm-1_per_GPa": 5.6, "kinetic_energy_and_motion": "P 89%"}, {"frequency_cm-1": 206, "symmetry": "B3g", "allowed_in": "Raman", "gruneisen_parameter": 1.42, "slope_cm-1_per_GPa": 5.9, "kinetic_energy_and_motion": "P 88%"}, {"frequency_cm-1": 208, "symmetry": "Au", "allowed_in": "neither Raman nor infrared", "gruneisen_parameter": 1.47, "slope_cm-1_per_GPa": 6.1, "kinetic_energy_and_motion": "P 88%"}, {"frequency_cm-1": 209, "symmetry": "B1u", "allowed_in": "infrared", "gruneisen_parameter": 1.47, "slope_cm-1_per_GPa": 6.1, "kinetic_energy_and_motion": "P 85%"}, {"frequency_cm-1": 210, "symmetry": "B2u", "allowed_in": "infrared", "gruneisen_parameter": 1.17, "slope_cm-1_per_GPa": 4.9, "kinetic_energy_and_motion": "P 87%"}, {"frequency_cm-1": 210, "symmetry": "Ag", "allowed_in": "Raman", "gruneisen_parameter": 1.14, "slope_cm-1_per_GPa": 4.8, "kinetic_energy_and_motion": "P 88%"}, {"frequency_cm-1": 213, "symmetry": "B3u", "allowed_in": "infrared", "gruneisen_parameter": 1.32, "slope_cm-1_per_GPa": 5.6, "kinetic_energy_and_motion": "P 81%, Sr 17%"}, {"frequency_cm-1": 219, "symmetry": "B2u", "allowed_in": "infrared", "gruneisen_parameter": 1.14, "slope_cm-1_per_GPa": 5.0, "kinetic_energy_and_motion": "P 84%"}, {"frequency_cm-1": 224, "symmetry": "B1g", "allowed_in": "Raman", "gruneisen_parameter": 1.03, "slope_cm-1_per_GPa": 4.6, "kinetic_energy_and_motion": "P 90%"}, {"frequency_cm-1": 232, "symmetry": "B3u", "allowed_in": "infrared", "gruneisen_parameter": 1.23, "slope_cm-1_per_GPa": 5.7, "kinetic_energy_and_motion": "P 84%"}, {"frequency_cm-1": 241, "symmetry": "Ag", "allowed_in": "Raman", "gruneisen_parameter": 1.06, "slope_cm-1_per_GPa": 5.1, "kinetic_energy_and_motion": "P 90%"}, {"frequency_cm-1": 247, "symmetry": "B1g", "allowed_in": "Raman", "gruneisen_parameter": 0.96, "slope_cm-1_per_GPa": 4.7, "kinetic_energy_and_motion": "P 91%"}, {"frequency_cm-1": 251, "symmetry": "B3g", "allowed_in": "Raman", "gruneisen_parameter": 1.31, "slope_cm-1_per_GPa": 6.6, "kinetic_energy_and_motion": "P 81%, Sn 19%; stretches Sn–P"}, {"frequency_cm-1": 251, "symmetry": "B1u", "allowed_in": "infrared", "gruneisen_parameter": 1.31, "slope_cm-1_per_GPa": 6.6, "kinetic_energy_and_motion": "P 81%, Sn 19%; stretches Sn–P"}, {"frequency_cm-1": 252, "symmetry": "Au", "allowed_in": "neither Raman nor infrared", "gruneisen_parameter": 1.3, "slope_cm-1_per_GPa": 6.5, "kinetic_energy_and_motion": "P 81%, Sn 18%; stretches Sn–P"}, {"frequency_cm-1": 252, "symmetry": "B2g", "allowed_in": "Raman", "gruneisen_parameter": 1.31, "slope_cm-1_per_GPa": 6.6, "kinetic_energy_and_motion": "P 81%, Sn 19%; stretches Sn–P"}, {"frequency_cm-1": 289, "symmetry": "Ag", "allowed_in": "Raman", "gruneisen_parameter": 1.19, "slope_cm-1_per_GPa": 6.9, "kinetic_energy_and_motion": "P 82%, Sn 17%; stretches Sn–P"}, {"frequency_cm-1": 291, "symmetry": "B3u", "allowed_in": "infrared", "gruneisen_parameter": 1.13, "slope_cm-1_per_GPa": 6.5, "kinetic_energy_and_motion": "P 81%, Sn 16%; stretches Sn–P"}, {"frequency_cm-1": 295, "symmetry": "B2u", "allowed_in": "infrared", "gruneisen_parameter": 1.07, "slope_cm-1_per_GPa": 6.3, "kinetic_energy_and_motion": "P 92%; stretches Sn–P"}, {"frequency_cm-1": 295, "symmetry": "B1g", "allowed_in": "Raman", "gruneisen_parameter": 1.06, "slope_cm-1_per_GPa": 6.2, "kinetic_energy_and_motion": "P 85%; stretches Sn–P"}, {"frequency_cm-1": 306, "symmetry": "Ag", "allowed_in": "Raman", "gruneisen_parameter": 0.92, "slope_cm-1_per_GPa": 5.6, "kinetic_energy_and_motion": "P 91%; stretches Sn–P"}, {"frequency_cm-1": 306, "symmetry": "B2u", "allowed_in": "infrared", "gruneisen_parameter": 0.93, "slope_cm-1_per_GPa": 5.7, "kinetic_energy_and_motion": "P 83%; stretches Sn–P"}, {"frequency_cm-1": 311, "symmetry": "B3u", "allowed_in": "infrared", "gruneisen_parameter": 0.85, "slope_cm-1_per_GPa": 5.3, "kinetic_energy_and_motion": "P 88%; stretches Sn–P"}, {"frequency_cm-1": 315, "symmetry": "B1g", "allowed_in": "Raman", "gruneisen_parameter": 0.89, "slope_cm-1_per_GPa": 5.6, "kinetic_energy_and_motion": "P 87%; stretches Sn–P"}, {"frequency_cm-1": 322, "symmetry": "Ag", "allowed_in": "Raman", "gruneisen_parameter": 0.83, "slope_cm-1_per_GPa": 5.3, "kinetic_energy_and_motion": "P 87%; stretches Sn–P"}, {"frequency_cm-1": 330, "symmetry": "B3u", "allowed_in": "infrared", "gruneisen_parameter": 0.83, "slope_cm-1_per_GPa": 5.5, "kinetic_energy_and_motion": "P 85%; stretches Sn–P"}, {"frequency_cm-1": 330, "symmetry": "B2u", "allowed_in": "infrared", "gruneisen_parameter": 0.8, "slope_cm-1_per_GPa": 5.3, "kinetic_energy_and_motion": "P 85%; stretches Sn–P"}, {"frequency_cm-1": 332, "symmetry": "B1g", "allowed_in": "Raman", "gruneisen_parameter": 0.8, "slope_cm-1_per_GPa": 5.3, "kinetic_energy_and_motion": "P 85%; stretches Sn–P"}], "bulk_modulus_GPa": 50, "percent_change_of_axes_for_1_percent_of_volume": {"a": 0.34, "b": 0.34, "c": 0.32}}, "ground_state": {"method": "r²SCAN+rVV10", "program": "dft", "energy_above_hull_meV_per_atom": 0, "magnetic_order": "none"}, "notes_on_the_results": {"notes": ["A separate calculation of its harmonic spectrum, by frozen waves, found no imaginary mode at its own wavevectors.", "The remaining notes are on the crystal's structure and ground state.", "At its size, the gap in r²SCAN+rVV10 is typically 20 to 40% too narrow, by our tests, and can be under half the real one."]}, "run_times": {"this_property": ["r²SCAN+rVV10 relaxation in a fixed cell, 6 runs (26 atoms, 81 k-points): from 24 s (3 steps) to 49 s (5 steps) on 16 vCPUs (AMD EPYC), summing to 3.3 min.", "r²SCAN+rVV10 finite-difference Γ-point phonons with their ground state, 4 runs (26 atoms): from 12 min (81 k-points) to 38 min (240 k-points) on 16 vCPUs, summing to 91 min.", "Together these used 25 vCPU-hours."]}}